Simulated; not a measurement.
{"step": "Al(CH3)3* + ZrCl4* → Al(CH3)3Cl* + ZrCl3*", "face": "D0₂₃-ZrAl₃(110)", "about": "Part of a network of reactions for the thermal atomic layer deposition of ZrAl3 on itself. The slab was cut from the crystal at rev-vdW-DF2's lattice (a = 4.007, c = 17.296 Å), and is 8.6 Å thick, with its lowest 57% of atoms held and Al outermost. In rev-vdW-DF2 it had the lowest surface energy of 26 endings of 5 low-index faces that aren't polar, each in its smallest cell, at chemical potentials midway between those of the film's equilibria with its two neighbouring solids. In rev-vdW-DF2's tests of this slab with Cl, CO and an adatom, a finer k-mesh than the energies' moved an energy of adsorption by up to 0.03 eV (1.9%), a wider cell (where the site was the same) by 0.01 eV (0.7%), and more held layers by 0.05 eV (3.6%), where the percentages are of those energies' mean size. The film is taken to be this form of the crystal, though it may grow in another, or be amorphous.", "method": "Plane-wave PAW DFT in our DFT code. rev-vdW-DF2 made the structures and vibrations, from starts that learned potentials proposed, and r²SCAN+rVV10, optB88-vdW and RPBE are single points on those structures. optB88-vdW is close kin to rev-vdW-DF2, so their agreement shows little, and RPBE has no dispersion, so it binds large fragments too weakly. A star marks what is adsorbed. Each fragment is alone in its cell on a clean face, where a film that grows is crowded and rough. Energies are electronic, with no zero-point energy unless they say so. The slab is Al66Zr18, with its lowest 48 atoms held, in a cell of 1.47 nm² by 27.5 Å, with a dipole correction. Its k-mesh is 2×2 shifted for structures and 3×3 shifted for energies, which are extrapolated from a Gaussian smearing of 0.2 eV. Each energy had a search for lower electronic states. rev-vdW-DF2's also tested for a magnet, and the other methods have spin only where it found one. Wavenumbers are with the slab held still, so by the reduced mass the stretch of a bond to one of its atoms is too low, by up to about half where that atom is much the lighter. Reactants and products are each at their lowest found, and apart, from runs that aren't among those timed here. For a metal complex that any cycle doses, a whole silane, H2, O2, O3 and N2O, that is only among the forms in which it lands from the gas. Atoms count as bonded within 1.22 times the sum of their covalent radii plus 0.1 Å, and hollows of different stacking aren't told apart.", "search": "The learned potential PET-MAD began 18 scans and 40 guesses with the bonds half made, and refined the lowest, which it also tried at 24 other places. Another learned potential climbed from 32 copies of the lowest tops. DFT tried 4 of the lowest paths, and a lower one may exist. Moves between sites and conformers are taken to be faster than the step. One calculator jumped between all these structures, which is the likely cause of any warning on its trajectory's energy.", "known_errors": ["Against 15 barriers of small molecules on Ru, Rh, Ir and NiAl, derived from measurements (three are those of functionals that match molecular beams, one of them RPBE), the mean absolute error was 0.41 eV (46% of the mean size) in rev-vdW-DF2, 0.50 (55%) in r²SCAN+rVV10, 0.35 (39%) in optB88-vdW and 0.16 (18%) in RPBE. On average rev-vdW-DF2 put the 7 from the gas 0.56 eV (77%) too low, the 5 splittings on the surface 0.29 eV (31%) too low and the 3 recombinations 0.28 eV (22%) too high. In rev-vdW-DF2, 29 differences between them of over 0.2 eV (0.87 on average) were 58% off, and 86% had the right sign. So rev-vdW-DF2 missed our pass mark (0.2 eV and 25%, with differences under 50% off and 85% right in sign). RPBE met it. Trends between faces are barely tested. No measured case had a halogen, a precursor or a large ligand, or was on Mo or a silicide.", "In all 26 whole reactions that were checked against tabulated enthalpies (of metal halides, carbonyls and RuO₄), all four methods put the way from the gaseous precursor to the film too far uphill, by a mean 1.6 to 1.9 eV a molecule (47% to 57% of the mean size). Their spread doesn't show this error, and how it's shared among the steps is unknown.", "A random 162 steps were searched again on PET-MAD alone, about three times as hard and from another seed. In rev-vdW-DF2 its top was over 0.1 eV lower (about 14% of a typical barrier) in 24, and that much higher in 11. Only 10 of the lower ones were converged saddles that lead to the products, and those were at most 0.5 eV lower.", "As a test of the program alone, VASP made r²SCAN+rVV10 single points on the same structures for 1099 steps of smaller fragments without spin. Its barriers differed from our DFT code's by a mean 0.004 eV (0.6% of their mean size), and by at most 0.03."], "outcome": "The top is a saddle that was converged on DFT's forces, with a negative curvature along its mode. DFT relaxations from its two sides gave the structures before and after it. Those could stop at 0.05 eV/Å, so either may be a shelf and no true minimum.", "top_above_the_reactants_eV": {"rev-vdW-DF2": 1.67, "r²SCAN+rVV10": 1.91, "optB88-vdW": 1.53, "RPBE": 1.58, "range": "0.38 eV, 23% of their mean size (0.38 eV without RPBE)"}, "reaction_energy_eV": {"rev-vdW-DF2": 1.17, "r²SCAN+rVV10": 1.39, "optB88-vdW": 1.04, "RPBE": 0.76, "range": "0.63 eV, 58% of their mean size (0.35 eV without RPBE)", "signs": "agree"}, "rates": {"about": "By transition-state theory, at kT/h over the highest in free energy of the top and the two sides, with no tunnelling, diffusion or count of equivalent paths. Where two fragments meet, a constant is per site, and is to be multiplied by both coverages. The adsorbate's atoms vibrate harmonically on a rigid slab, with imaginary modes and those under 50 cm⁻¹ raised to that, which understates the entropy of what is loosely bound.", "°C": [200, 300, 400], "forward": {"rev-vdW-DF2_zero_point_change_to_the_top_eV": 0.0, "rev-vdW-DF2_prefactor_over_the_top_at_300_°C_per_s": "5.9e+13", "log10_rate_constant_per_s": {"rev-vdW-DF2": [-4.0, -0.9, 1.3], "r²SCAN+rVV10": [-6.6, -3.0, -0.5], "optB88-vdW": [-2.5, 0.4, 2.4], "RPBE": [-3.1, -0.1, 2.0], "range": [4.1, 3.4, 2.9], "range_without_RPBE": [4.1, 3.4, 2.9]}}, "backward": {"rev-vdW-DF2_zero_point_change_to_the_top_eV": 0.01, "rev-vdW-DF2_prefactor_over_the_top_at_300_°C_per_s": "8.6e+11", "log10_rate_constant_per_s": {"rev-vdW-DF2": [6.5, 7.5, 8.1], "r²SCAN+rVV10": [6.3, 7.3, 7.9], "optB88-vdW": [6.7, 7.6, 8.2], "RPBE": [3.1, 4.6, 5.7], "range": [3.6, 3.0, 2.5], "range_without_RPBE": [0.4, 0.3, 0.3]}}}, "in_rev-vdW-DF2": {"apart": {"Al(CH3)3*": "Al to 2 Al and 1 Zr; C to 1 Al (×2)", "ZrCl4*": "Zr to 4 Al and 1 Zr; Cl to 1 Al (×4)", "Al(CH3)3Cl*": "C to 1 Al; Cl to 1 Al", "ZrCl3*": "Zr to 4 Al and 1 Zr; Cl to 1 Al (×3)"}, "along_the_path": {"before": {"eV_against_the_top_on_the_structures_mesh": -1.39, "parting_Zr14–Cl18_Å": 2.54, "forming_Al1–Cl18_Å": 6.37, "bonded": "Al to 2 Al and 1 Zr; C to 1 Al (×2); Zr to 4 Al and 1 Zr; Cl to 1 Al (×4)"}, "top": {"eV_against_the_top_on_the_structures_mesh": 0.0, "parting_Zr14–Cl18_Å": 4.41, "forming_Al1–Cl18_Å": 2.51, "bonded": "C to 1 Al; Zr to 4 Al and 1 Zr; Cl to 1 Al (×3)"}, "after": {"eV_against_the_top_on_the_structures_mesh": -0.14, "parting_Zr14–Cl18_Å": 5.33, "forming_Al1–Cl18_Å": 2.36, "bonded": "C to 1 Al; Zr to 4 Al and 1 Zr; Cl to 1 Al (×3)"}}, "at_the_top": {"bonds_to_the_slab_Å": {"C6–Al(s)": [2.39], "Zr14–Zr(s)": [3.04], "Zr14–Al(s)": [3.12, 3.16, 3.17, 3.25], "Cl15–Al(s)": [2.49], "Cl16–Al(s)": [2.52], "Cl18–Al(s)": [2.34]}, "own_bonds_Å": {"Al1–C2": 1.96, "Al1–C6": 2.08, "Al1–C10": 1.97, "Zr14–Cl15": 2.47, "Zr14–Cl16": 2.45, "Zr14–Cl17": 2.36, "Al1–Cl18": 2.51}, "bader_charge_e": -1.43, "bader_charges_e": {"Al1": 2.27, "C2": -0.7, "C6": -0.84, "C10": -0.7, "Zr14": 1.55, "Cl15": -0.74, "Cl16": -0.72, "Cl17": -0.61, "Cl18": -0.87}, "work_function_eV": {"clean": 4.21, "with_it": 4.41}, "d_band_centre_of_the_bonded_atoms_when_clean_eV": 1.24, "largest_move_of_a_slab_atom_Å": 0.23, "wavenumbers_cm-1": "26i 32 40 42 52 59 67 73 78 94 105 114 120 127 129 148 150 161 171 185 208 230 244 269 288 313 361 433 523 552 577 610 650 687 703 708 1184 1189 1215 1364 1389 1396 1402 1403 1409 2840 2875 2915 2925 2979 2994 2999 3000 3009", "structure_Å": "Al1 0.00 0.00 3.00; C2 1.48 0.69 4.09; H3 2.34 1.02 3.47; H4 1.19 1.55 4.71; H5 1.86 -0.10 4.76; C6 -1.13 1.56 2.21; H7 -1.08 2.52 1.65; H8 -0.92 1.98 3.22; H9 -2.18 1.25 2.19; C10 -1.39 -1.27 3.58; H11 -1.89 -1.74 2.71; H12 -2.17 -0.77 4.18; H13 -0.97 -2.09 4.19; Zr14 1.22 -6.19 1.60; Cl15 -1.07 -5.89 2.49; Cl16 1.75 -8.48 2.28; Cl17 2.92 -4.94 2.65; Cl18 1.45 -1.81 2.07; Al(s) -0.55 1.39 -0.10; Zr(s) 1.03 -6.03 -1.43; Al(s) 0.42 -3.53 -0.10; Al(s) -1.47 -5.55 0.05; Al(s) 3.68 -6.54 -0.35; Al(s) 1.65 -8.68 -0.24; Al(s) 2.51 -1.41 0.02"}}, "run_times": ["a search for a fragment's poses with the learned potential PET-MAD (97 atoms): 1,064 s on 16 vCPUs (AMD EPYC).", "a search for a step's saddles with the learned potential PET-MAD (102 atoms): 2,500 s on 16 vCPUs (Intel Xeon).", "rev-vdW-DF2 search for a saddle and its ends in our DFT code, with the learned potential PET-MAD choosing the steps, 2 runs (102 atoms): 559 to 2,831 s each on 16 vCPUs (AMD EPYC, Intel Xeon).", "rev-vdW-DF2 relaxation of a slab in our DFT code (84 atoms): 34 s on 16 vCPUs (Intel Xeon).", "rev-vdW-DF2 single point on a slab in our DFT code, with a search for lower electronic states, 3 runs (84 to 102 atoms): 20 to 763 s each on 16 vCPUs (AMD EPYC, Intel Xeon).", "r²SCAN+rVV10 single point on a slab in our DFT code, with a search for lower electronic states, 2 runs (84 to 102 atoms): 112 to 160 s each on 16 vCPUs (AMD EPYC).", "optB88-vdW single point on a slab in our DFT code, with a search for lower electronic states, 2 runs (84 to 102 atoms): 71 to 73 s each on 16 vCPUs (AMD EPYC, Intel Xeon).", "RPBE single point on a slab in our DFT code, with a search for lower electronic states, 2 runs (84 to 102 atoms): 30 to 35 s each on 16 vCPUs (AMD EPYC).", "searches for saddles and their ends with a learned potential, and not DFT (102 atoms): 56 s on one shared H100.", "rev-vdW-DF2 force constants of an adsorbate by finite differences in our DFT code, 3 runs (102 atoms): 594 to 991 s each on 16 vCPUs (AMD EPYC, Intel Xeon)."]}